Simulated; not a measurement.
{"title": "Diffusion of Hf through TiAl₃, by Al vacancies", "series": ["Guests in TiAl₃, on the Al site", "Hf in intermetallic compounds, on a host atom's site"], "method": "Plane-wave PAW DFT in our DFT code, in a neutral periodic cell of the ideal crystal, of fixed size, at 0 K, with no zero-point energy or spin–orbit coupling. The learned potential PET-MAD-S 1.6 proposed starting structures, and gives none of the values. r²SCAN relaxed them with quicker settings: a 2×2×2 k-mesh, a smearing of 0.2 eV, coarser grids, larger cores for a host's late metals, and plane waves that fade out around 390 eV. r²SCAN's energies are single points at those structures, on a 6×6×5 mesh (interpolated from a coarser one) with that cutoff at 390 eV and a search for lower electronic and magnetic states, and are extrapolated from a smearing of 0.1 eV to none. PBEsol, RPBE and optB86b-vdW gave single points on the coarse mesh, with spin only where r²SCAN has moments and with those structures stretched to each one's own lattice, and take r²SCAN's correction for the mesh.", "search": "The potential found 19 forms and tried 59 paths between them. r²SCAN then made 16 relaxations, screened the saddles that could matter by single points, and made 9 climbing-image elastic bands, from bent starts. No saddle's vibrations were calculated. The search allows one vacancy, within 5.2 Å of the guest, and at most one host atom on a wrong site, so it leaves out clusters of vacancies. This is diffusion through the perfect lattice, while in a real film grain boundaries are often much faster.", "definitions": "The migration barrier is the highest saddle of the lowest path found on which the guest can travel without end, over the defect's lowest form. The pair has to travel as a whole, so the vacancy must also get round the guest, or leave it and come back. A binding energy is positive where the two attract. The activation energies are the highest saddle over the lone guest on its site, with and without the cost of making the vacancy, and hold at low temperature while few guests are paired. But where a vacancy costs less than the binding energy, most guests on these sites are paired in equilibrium, so the one with equilibrium vacancies counts from the pair, and equals the migration barrier. Clusters aren't allowed for. A guest that prefers another sort of site has to pay that difference too. A removed host atom goes to a reservoir at either of two limits. Each is where the host meets that pure element (hexagonal close-packed Ti; face-centred cubic Al) or, if that comes first, where the other element's vacancies cost nothing. Each method has its own limits, which are named as in r²SCAN. These are outer bounds, which ignore antisites, the host's other compounds and any that the guest would form. A relaxation volume is by how much the defect would swell the crystal at a fixed shape (which the bulk modulus also assumes), and directions are on the conventional cell's three axes.", "known_errors": "Against measurements, the main method's activation energies with equilibrium vacancies, taken at a pure element's chemical potential or midway between the two and not at these records' narrower limits, were 51% off on average (2.25 eV, and at worst 101% too high, for Mo in MoSi₂) for 10 cases in TiC, ZrC, NbC, NiAl, MoSi₂, TiSi₂, CoSi₂ and TiN, and 9 were too high. That misses our mark for the values. The other functionals erred alike. The cell's size and the search's limits explain a part. The rest, which wasn't tested, is probably that real samples are off stoichiometry, and diffuse by clusters of defects or along boundaries. So diffusion in a real film may be many decades faster. The barrier wasn't checked apart from the other terms. In tests, a final mesh 1.6 times as dense moved 9 barriers by 0.01 eV on average (0.4% of their size, and 0.03 eV at most), and 21 vacancies' formation energies by 0.03 eV on average (1.4% of their size, and 0.13 eV at most). Cells of twice the size moved 14 barriers by 0.09 eV on average (3.0% of their size, and 0.39 eV at most), and 12 vacancies' formation energies by 0.07 eV on average (2.3% of their size, and 0.29 eV at most). VASP in our DFT code's place moved 7 barriers by 0.01 eV on average (0.3% of their size, and 0.02 eV at most), and 4 vacancies' formation energies by 0.01 eV on average (0.3% of their size, and 0.02 eV at most). The search can miss a lower path or form. Of 53 routes that a test searched again, twice as hard and with other potentials, 4 ended with a saddle or a resting form over 0.1 eV lower, and 2 with one that much higher, by up to 23% of the barrier. Binding energies are less sure in proportion. The denser mesh moved 7 of them by 0.03 eV on average (9% of their size, and 0.06 eV at most), and the larger cells moved 10 by 0.04 eV (10%, and 0.14 eV at most).", "doubts": ["Some of these results are doubtful; see the notes after them."], "host": {"name": "TiAl₃", "structure": "TiAl₃ type", "space_group": "I4/mmm (139)", "r²SCAN lattice constants, Å": [3.825, 3.825, 8.56], "r²SCAN bulk modulus, GPa": 115, "supercell": "108 sites, at least 11.48 Å from their images", "formation energy, eV per atom": {"r²SCAN": -0.44, "PBEsol": -0.4, "RPBE": -0.39, "optB86b-vdW": -0.4}, "r²SCAN mean Bader charges, e": {"Ti": 0.9, "Al": -0.3}, "r²SCAN chemical potentials, in eV from the pure elements'": {"Ti-rich": {"Ti": 0.0, "Al": -0.58}, "Al-rich": {"Ti": -1.74, "Al": 0.0}}}, "values": {"migration barrier, eV": {"r²SCAN": 1.85, "PBEsol": 1.62, "RPBE": 1.58, "optB86b-vdW": 1.59}, "vacancy's formation energy, eV": {"against pure Al": {"r²SCAN": 2.55, "PBEsol": 2.56, "RPBE": 2.28, "optB86b-vdW": 2.44}, "Ti-rich": {"r²SCAN": 1.97, "PBEsol": 2.02, "RPBE": 1.76, "optB86b-vdW": 1.9}, "Al-rich": {"r²SCAN": 2.55, "PBEsol": 2.56, "RPBE": 2.28, "optB86b-vdW": 2.44}}, "activation energy with equilibrium vacancies, eV": {"Ti-rich": {"r²SCAN": 3.13, "PBEsol": 2.98, "RPBE": 2.73, "optB86b-vdW": 2.83}, "Al-rich": {"r²SCAN": 3.71, "PBEsol": 3.52, "RPBE": 3.25, "optB86b-vdW": 3.37}}, "binding energy of the lowest pair, eV": {"r²SCAN": 0.69, "PBEsol": 0.66, "RPBE": 0.61, "optB86b-vdW": 0.66}, "activation energy at a fixed concentration of vacancies, eV": {"r²SCAN": 1.16, "PBEsol": 0.96, "RPBE": 0.97, "optB86b-vdW": 0.93}, "the path's highest hop that moves the guest": {"in which": "the guest moves 0.99 Å", "its top over the lowest pair, eV": {"r²SCAN": 0.91, "PBEsol": 0.74, "RPBE": 0.79, "optB86b-vdW": 0.78}}, "directions": "That barrier is for travel within the (0 0 1) plane or any equivalent. A vacancy that goes further than 5.2 Å from the guest wasn't tried, and might open more directions at that barrier.", "migration barrier in all three dimensions (an upper bound), eV": {"r²SCAN": 2.45, "PBEsol": 2.23, "RPBE": 2.13, "optB86b-vdW": 2.17}, "agreement": "r²SCAN, PBEsol, RPBE and optB86b-vdW put the migration barrier from 1.58 to 1.85 eV, a spread of 15% of r²SCAN's value."}, "rates": {"about": "Each is log₁₀ of a rate in s⁻¹, as ν exp(−E/kT) with that functional's energy. ν is 5.3 THz, the frequency in a sine-shaped well of the limiting hop's r²SCAN height, length and mass. That leaves out the entropy and the number of equivalent hops, which can add two or more decades, and an error of 0.1 eV is 0.75 decades at 400 °C.", "one pair's passages over the highest saddle": {"100 °C": {"r²SCAN": -12.2, "PBEsol": -9.2, "RPBE": -8.6, "optB86b-vdW": -8.8}, "400 °C": {"r²SCAN": -1.1, "PBEsol": 0.6, "RPBE": 0.9, "optB86b-vdW": 0.8}, "800 °C": {"r²SCAN": 4.0, "PBEsol": 5.1, "RPBE": 5.3, "optB86b-vdW": 5.2}}}, "the lowest form, in r²SCAN": {"form": "The guest is on a site of Al, 0.24 Å from its centre. Empty or shared site: Ti (2.5 Å from the guest). An atom of Ti (3.5 Å from the guest) stands on a site of Al.", "guest's nearest atoms' distances, Å": {"Ti": [2.82, 2.83, 2.98, 3.53], "Al": [2.82, 2.82, 2.86, 2.86, 2.98, 2.98, 2.99, 2.99, 3.47]}, "guest's Bader charge, e": 0.67, "guest's Bader volume, Å³": 18.5, "guest's moment, μB": -0.03, "relaxation volume, Å³": 3.4, "atoms around the guest (x y z from it, Å)": "Ti 2.16 1.81 0.00; Al -1.78 -0.20 -2.18; Al -1.78 -0.20 2.18; Ti -1.77 -2.20 0.00; Al 0.22 1.79 2.21; Al 0.23 1.79 -2.21; Al 2.09 -0.18 2.11; Al 2.09 -0.18 -2.11; Ti 2.09 -2.13 0.00; Al 0.17 -2.12 2.11; Al 0.17 -2.12 -2.11; Al 0.02 3.47 0.00"}, "the highest saddle, in r²SCAN": {"on a hop in which": "an atom of Al moves 2.49 Å", "that atom's nearest atoms' distances, Å": {"Al": [2.62, 2.73, 2.74, 2.95, 3.22], "Ti": [2.63, 2.68, 3.37], "Hf": [2.83]}, "guest's nearest atoms' distances, Å": {"Al": [2.76, 2.8, 2.83, 2.85, 2.91, 2.93, 2.98, 2.98, 3.44], "Ti": [2.82, 2.87, 2.95, 3.03]}, "guest's moment, μB": 0.17, "relaxation volume, Å³": 7.0, "atoms around the guest (x y z from it, Å)": "Al 1.75 -2.13 0.04; Al -2.07 1.89 0.01; Ti 1.72 -0.14 2.24; Al 1.06 2.63 -0.01; Al 1.70 -0.12 -2.29; Ti -0.23 1.82 -2.21; Al -2.11 -2.00 0.03; Al -0.20 1.83 2.28; Ti -0.21 -2.04 -2.12; Al -0.21 -2.04 2.16; Al -2.13 -0.11 -2.09; Ti -2.12 -0.09 2.16; Al 3.44 -0.04 0.03"}, "path": {"about": "Energies here are r²SCAN's with the quicker settings, over form A, which is the lowest with the final ones. These hops can be repeated without end, and each round advances the guest by 1.91 Å along [0 1 0] on average.", "forms": {"A": {"energy, eV": 0.0, "form": "The guest is on a site of Al, 0.24 Å from its centre. Empty or shared site: Ti (2.5 Å from the guest). An atom of Ti (3.5 Å from the guest) stands on a site of Al."}, "B": {"energy, eV": 0.93, "form": "The guest lies off the sites, 0.86 Å from the nearest. Empty sites: Al (0.9 Å from the guest), Al (1.8 Å from the guest)."}, "C": {"energy, eV": 1.62, "form": "The guest is on a site of Al, 0.02 Å from its centre. Empty site: Al (3.8 Å from the guest)."}}, "hops": [{"from": "B", "to": "C", "in which": "an atom of Al moves 2.49 Å", "top, eV": 1.91}, {"from": "C", "to": "B", "in which": "an atom of Al moves 2.49 Å", "top, eV": 1.91}, {"from": "B", "to": "B", "in which": "the guest moves 0.99 Å", "top, eV": 0.96}]}, "notes_on_the_results": {"doubts": ["A host atom's hop limits the path, and atoms can take wrong sites well under its top. Cycles with two host atoms on wrong sites weren't tried, so the barrier is an upper bound.", "The host's atoms are arranged otherwise in the lowest pair than round the lone vacancy. The other methods take r²SCAN's choice for each, which may itself make their binding energies differ."]}, "run_times": ["r²SCAN relaxation of the perfect supercell, in our DFT code (108 atoms): 36 s on 16 vCPUs (AMD EPYC).", "r²SCAN single points at the full cutoff, on the fine mesh with a search for lower electronic states, and on the coarse mesh, in our DFT code, 10 runs (107 to 108 atoms): 503 to 3,316 s each on 16 vCPUs (AMD EPYC, Intel Xeon).", "single points in PBEsol, RPBE, optB86b-vdW, in our DFT code, 4 runs (107 to 108 atoms): 55 to 6,099 s each on 8 vCPUs (AMD EPYC, Intel Xeon).", "relaxations of a reference crystal or molecule in each functional, in our DFT code, 8 runs (1 to 4 atoms): 5 to 43 s each on 8 vCPUs (AMD EPYC, Intel Xeon).", "a search for forms and paths with the learned potential PET-MAD-S 1.6, which only proposes structures (107 atoms): 475 s on 8 vCPUs (Intel Xeon).", "a stretch of the search for the lowest path, which is many r²SCAN relaxations and elastic bands, in our DFT code (107 atoms): 2,249 s on 16 vCPUs (Intel Xeon).", "a search for single sites' forms with the learned potential PET-MAD-S 1.6, which only proposes structures, 2 runs (107 to 108 atoms): 121 to 367 s each on 4 vCPUs (Intel Xeon).", "r²SCAN relaxations of one site, in our DFT code, 2 runs (107 to 108 atoms): 77 to 139 s each on 8 vCPUs (AMD EPYC)."]}